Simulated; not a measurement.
{"formula": "Y6ZnIn", "space_group": "I4/mmm", "property": "a calculation that gave no result", "of": {"calculation": "magnetocrystalline anisotropy", "settings": {"functional": "r2SCAN", "self-consistent": false}}, "method": {"name": "magnetocrystalline anisotropy, for the crystal as relaxed in r²SCAN", "program": "dft"}, "caution": "The crystal's structure or ground state is in some doubt; see the notes after the results.", "structure": {"cell": {"a": 5.311, "c": 16.48}, "sites": [["Y", "4e", 0, 0, 0.2514], ["Y", "8g", 0, 0.5, 0.1083], ["Zn", "2a", 0, 0, 0], ["In", "2b", 0, 0, 0.5]], "relaxed_in": "r²SCAN", "starting_structure": "a calculated one from the Alexandria database"}, "ground_state": {"method": "r²SCAN", "program": "dft", "energy_above_hull_meV_per_atom": 54, "magnetic_order": "antiferromagnetic"}, "notes_on_the_results": {"notes": ["The anisotropy is not settled, since the spins' response to spin–orbit coupling could not be solved.", "The remaining notes are on the crystal's structure and ground state.", "DFT often gives a metal weak moments that the real one lacks, so this one's may not be real."]}, "run_times": {"this_calculation": ["r²SCAN single point with force-theorem magnetic anisotropy, stopped by an error (16 atoms, 147 k-points, spin-polarised): 78 s on 16 vCPUs (AMD EPYC)."]}}